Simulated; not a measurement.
{"formula": "La4PN2Te2", "space_group": "C2/m", "property": "electric field gradients and quadrupole couplings", "method": {"name": "r²SCAN+rVV10", "program": "dft", "known_error": "In our tests on 74 crystals, none a known magnet or with a U, 83 quadrupole couplings lay typically 10% from the measured ones, but small ones can be far off, and in four salts with nearly degenerate d orbitals Fe's Mössbauer splittings were mostly 1.6 to 3 times too large."}, "notes": ["The gradients are for atoms at rest. Vzz is the tensor's principal value of largest size. A coupling is the size of eQVzz/h, for the isotope's tabulated quadrupole moment Q (Stone, IAEA, INDC(NDS)-0833, 2021). A site's number counts its element's sites in the structure's order.", "Spin–orbit coupling is left out, which can move the gradients at and beside Te. In our tests it moved some heavy elements' by next to nothing, and Bi's in Bi₂Se₃ by over half.", "The gradients are those of the magnetic state, whose order, uneven filling of the orbitals or slight distortion can give a site a gradient or an asymmetry that the structure's symmetry forbids. Where it makes a site's atoms differ, the largest is given. An NQR line leaves out the hyperfine field of that order, which would split it.", "The remaining notes are on the crystal's structure and ground state.", "Where the moments lie on non-metals, the gap in r²SCAN+rVV10 can be far narrower than a hybrid functional's.", "r²SCAN+rVV10 can choose the wrong magnetic order, or give one to a crystal that really has none."], "caution": "Some of these results are doubtful; see the notes after them.", "structure": {"cell": {"a": 16.294, "b": 4.23, "c": 7.539, "beta": 111.5}, "sites": [["La", "4i", 0.2135, 0, 0.1588], ["La", "4i", 0.4604, 0, 0.2325], ["P", "2a", 0, 0, 0], ["N", "4i", 0.3238, 0, 0.0177], ["Te", "4i", 0.1278, 0, 0.5212]], "relaxed_in": "r²SCAN+rVV10", "starting_structure": "a calculated one from the Alexandria database"}, "values": {"sites": {"La1": {"Vzz_1e21_V_per_m2": 11.7, "asymmetry": 0.43, "isotope": "139La", "quadrupole_coupling_size_MHz": 58.3, "highest_NQR_line_MHz": 12.3}, "La2": {"Vzz_1e21_V_per_m2": -10.2, "asymmetry": 0.49, "isotope": "139La", "quadrupole_coupling_size_MHz": 50.6, "highest_NQR_line_MHz": 10.6}, "P": {"Vzz_1e21_V_per_m2": 10.8, "asymmetry": 0.16}, "N": {"Vzz_1e21_V_per_m2": -1.26, "asymmetry": 0.96, "Vzz_axis": "towards a neighbouring La", "isotope": "14N", "quadrupole_coupling_size_MHz": 0.621, "highest_NQR_line_MHz": 0.614}, "Te": {"Vzz_1e21_V_per_m2": 11.0, "asymmetry": 0.08}}}, "ground_state": {"method": "r²SCAN+rVV10", "program": "dft", "energy_above_hull_meV_per_atom": 111, "magnetic_order": "antiferromagnetic"}, "notes_on_the_results": {"notes": ["By Löwdin's projections, N's p orbital along the axis of Vzz holds 1.36 electrons, and the two across it 1.35 each on average. These counts move charge from anions to cations, so they compare only between sites with like neighbours, and to about 0.03 electron. In our tests an imbalance of under 0.2 electron followed the gradient poorly.", "Where the asymmetry is near 1, Vzz's sign and axis say little."]}, "run_times": {"this_property": ["r²SCAN+rVV10 single point with electric field gradients (18 atoms, 216 k-points, spin-polarised): 1.8 min on 16 vCPUs (Intel Xeon).", "r²SCAN+rVV10 single point (18 atoms, 216 k-points, spin-polarised): 2.5 min on 16 vCPUs (Intel Xeon).", "Together these used 68 vCPU-minutes."]}}